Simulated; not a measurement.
{"formula": "Ni2MnSi", "space_group": "I-4m2", "property": "a calculation that gave no result", "of": {"calculation": "magnetocrystalline anisotropy", "settings": {"functional": "r2SCAN", "self-consistent": false}}, "method": {"name": "magnetocrystalline anisotropy, for the crystal as relaxed in r²SCAN", "program": "dft"}, "notes": ["The remaining notes are on the crystal's structure and ground state.", "r²SCAN can give a metal moments that are too large, or that the real one lacks, and can choose the wrong order."], "caution": "The crystal's structure or ground state is in some doubt; see the notes after the results.", "structure": {"cell": {"a": 3.536, "c": 7.243}, "sites": [["Ni", "2a", 0, 0, 0], ["Ni", "2c", 0, 0.5, 0.25], ["Mn", "2b", 0, 0, 0.5], ["Si", "2d", 0, 0.5, 0.75]], "relaxed_in": "r²SCAN", "starting_structure": "a calculated one from the Alexandria database"}, "ground_state": {"method": "r²SCAN", "program": "dft", "energy_above_hull_meV_per_atom": 132, "magnetic_order": "antiferromagnetic"}, "notes_on_the_results": {"notes": ["The anisotropy is not settled, since the spins' response to spin–orbit coupling comes out unstable. An unstable response may be the method's fault, or the calculated collinear order may be no minimum.", "The remaining notes are on the crystal's structure and ground state.", "Another structure of this formula, one from the Materials Project in space group Fm-3m, lies 58 meV per atom below the crystal.", "In its magnetic order, a distortion strains the crystal by up to 1.8% and shifts atoms by up to 0.05 Å, which is averaged out in the structure that is given."]}, "run_times": {"this_calculation": ["r²SCAN single point with force-theorem magnetic anisotropy, stopped by an error, 3 runs (16 atoms, 216 k-points, spin-polarised): 57 to 83 s each on 16 vCPUs (AMD EPYC), summing to 3.3 min."]}}